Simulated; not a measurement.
{"formula": "CaMgS2", "space_group": "Cmcm", "property": "effective masses", "method": {"name": "r²SCAN without spin–orbit coupling or phonons, as the bare bands' conductivity masses, averaged over each edge's carriers at 300 K", "program": "The DFT code and BoltzTraP2 26.3.1", "known_error": "In our tests against HSE06 with spin–orbit coupling, r²SCAN's mean masses were 8% off for the electrons of 12 semiconductors and 13% off for the holes of nine, which were mostly too light."}, "notes": ["A carrier's mass is the harmonic mean over directions.", "The distance to the next band is the least at one k-point, among the states within 0.1 eV of the edge.", "Coordinates of k are in the reciprocal axes of the conventional cell.", "The remaining notes are on the crystal's structure and ground state.", "The gap in r²SCAN is typically 20 to 30% too narrow, by our tests."], "caution": "The crystal's structure or ground state is in some doubt; see the notes after the results.", "values": {"electron_mass_mₑ": 0.61, "electron_masses_by_direction_mₑ": {"along c": 0.36, "along a": 0.81, "along b": 1.1}, "electron_density_of_states_mass_mₑ": 1.0, "effective_density_of_conduction_states_at_300_K_per_cm3": 2.7e+19, "conduction_bottom_at": "near k = (0.44, 0, 0)", "distance_to_the_next_conduction_band_eV": 0.28, "hole_mass_mₑ": 0.76, "hole_masses_by_direction_mₑ": {"along c": 0.45, "along a": 0.99, "along b": 1.4}, "hole_density_of_states_mass_mₑ": 0.94, "effective_density_of_valence_states_at_300_K_per_cm3": 2.3e+19, "valence_top_at": "Γ", "distance_to_the_next_valence_band_eV": 0.05}, "structure": {"cell": {"a": 4.065, "b": 15.87, "c": 5.525}, "sites": [["Ca", "4c", 0, 0.1842, 0.25], ["Mg", "4c", 0, 0.42, 0.25], ["S", "4c", 0, 0.572, 0.25], ["S", "4c", 0, 0.8201, 0.25]], "relaxed_in": "r²SCAN", "starting_structure": "a calculated one from the Alexandria database"}, "ground_state": {"method": "r²SCAN", "program": "dft", "energy_above_hull_meV_per_atom": 96, "magnetic_order": "none"}, "notes_on_the_results": {"notes": ["The remaining notes are on the crystal's structure and ground state.", "Another structure of this formula, one from the Materials Project in space group R-3m, lies 67 meV per atom below the crystal."]}, "run_times": {"this_property": ["r²SCAN single point with band energies, 2 runs (8 atoms, 48 k-points): 10 s (bands at 1 k-point) and 18 s (bands at 62 k-points) on 4 vCPUs (Intel Xeon).", "r²SCAN single point with band energies, 5 runs (8 atoms, 48 k-points): from 5 s (bands at 245 k-points) to 15 s (bands at 320 k-points) on 16 vCPUs, summing to 42 s.", "BoltzTraP2, band interpolation and Boltzmann transport (8 atoms, 5 bands, 797 irreducible k-points): 27 s on 4 vCPUs (AMD EPYC).", "Together these used 15 vCPU-minutes."]}}